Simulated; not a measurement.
{"material": "amorphous Zr₈₁Al₁₉ oxide", "family": "amorphous high-κ oxides", "design": {"base": "Zr", "second": "Al", "second_percent": 19, "third": null, "third_percent": 0, "fourth": null, "fourth_percent": 0, "nitrogen": 0}, "nominal_atomic_percent": {"Al": 6.54, "O": 65.58, "Zr": 27.88}, "method": "One cell of this glass, which learned potentials quenched from the melt and DFT then relaxed. One cell's values scatter about the glass's. Springs kept the hot anions from pairing. So fast a quench leaves more disorder than a real glass has, and the composition may really crystallise or unmix. VASP then calculated the cells in r²SCAN+rVV10 at one k-point, without spin. A cell counts as relaxed if no force is over 0.15 eV/Å. A learned potential proposes how the ions follow a strain or a field, and directions in which it slides are pinned. That can leave one cell's modulus a fifth too high. The moduli are Voigt's averages, an upper bound. Neighbours are counted within 1.32 times the cation's usual distance to its three nearest anions, and their means are over the cations. The mean bond length averages each kind of bond's median. The formation energy is from the elements' crystals and molecules, whose runs had their own cutoff and k-meshes, with no correction. The electrons' responses are plain r²SCAN's. The spectrum is of independent electrons on a finer mesh, with the empty bands raised by HSE06's shift. Tauc's line is fitted where α is 30,000 to 200,000 per cm, and no gap is given where it ends well below the cells' lowest transitions. The index is at 633 nm, from ε∞ in a finite field, with that spectrum's dispersion.", "check_against_measurements": {"summary": "Against measurements on dense films and bulk glasses of oxides and oxynitrides, this method's mean error, and its root-mean-square error in a change, were: density 1% low and 5% (45 cases); Young's modulus 18% low and 21% (29 cases); index 1% high and 3% (34 cases); dielectric constant κ 3% low and 37% (76 cases); Tauc gap 13% low and 23% (31 cases, and 1 with no value). Over amorphous materials of all sorts, they were 1% high and 2% for 50 bond lengths, and 1% high and 13% for 53 coordination numbers. No formation energy or thermal conductivity was compared.", "properties": {"density": {"bar": "met", "least_change_taken_as_resolved": "12%"}, "Young's modulus": {"bar": "missed, with an error in a change of 21% (23% among films), against a bar of 11% and 64% for predicting no change", "least_change_taken_as_resolved": "26%"}, "refractive index": {"bar": "missed, with an error in a change of 4.1% among films, against a bar of 3.5% and 19% for predicting no change", "least_change_taken_as_resolved": "7%"}, "dielectric constant κ": {"bar": "missed, with an error in a change of 37% (45% among films), against a bar of 15% and 90% for predicting no change", "least_change_taken_as_resolved": "57%"}, "Tauc gap": {"bar": "missed, with an error in a change of 23%, against a bar of 9% and 39% for predicting no change", "least_change_taken_as_resolved": "26%"}, "mean bond length": {"bar": "missed, with an error in a change of 2.7% among films, against a bar of 2% and 22% for predicting no change", "least_change_taken_as_resolved": "4%"}, "mean coordination number": {"bar": "missed, with an error in a change of 13% (15% among films), against a bar of 10% and 69% for predicting no change", "least_change_taken_as_resolved": "17%"}}}, "known_limit": "In the comparison with measurements, five of nine films with much La or Zr had a calculated κ of 1.6 to 1.8 times the measured one, though two of LaLuO₃ had a third too little. So a rise in κ that comes from adding either may not be real.", "atoms_in_the_cell": {"Al": 8, "O": 68, "Zr": 28}, "density_g_per_cm3": 4.931, "youngs_modulus_gpa": 126.187, "mean_coordination": 6.083, "mean_bond_length_angstrom": 2.079, "formation_energy_ev_per_atom": -3.532, "static_dielectric_constant": 18.254, "refractive_index": 2.07, "tauc_gap_ev": 5.205, "bulk_modulus_gpa": 97.323, "shear_modulus_gpa": 49.142, "electronic_dielectric_constant": 4.15, "hse06_gap_between_levels_at_gamma_ev": 4.871, "failures": [], "structure_from_the_learned_potential": {"cubic_cell_side_angstrom": 10.935, "positions_angstrom": {"Al": [[8.364, 3.907, 1.167], [1.307, 7.167, 1.816], [0.897, 1.215, 4.784], [3.337, 9.023, 1.378], [3.911, 5.053, 1.958], [0.264, 5.097, 7.787], [1.304, 10.391, 7.219], [4.7, 3.537, 4.278]], "O": [[10.205, 8.842, 5.679], [0.833, 8.876, 7.899], [7.58, 5.218, 5.082], [9.109, 6.862, 4.002], [2.224, 2.875, 0.492], [8.224, 2.902, 2.803], [1.69, 0.728, 8.406], [10.651, 6.563, 6.896], [3.918, 1.43, 9.531], [8.34, 6.709, 8.387], [9.742, 2.049, 4.927], [7.891, 7.579, 0.358], [7.125, 8.128, 2.905], [3.754, 4.69, 5.315], [5.48, 9.949, 6.478], [0.635, 10.788, 10.576], [0.312, 5.893, 9.418], [3.673, 3.927, 8.851], [10.154, 3.371, 1.128], [6.528, 2.61, 9.012], [0.931, 1.254, 1.706], [4.616, 9.337, 4.19], [4.903, 8.882, 0.712], [8.089, 5.511, 1.929], [5.641, 4.198, 2.899], [10.593, 6.619, 0.937], [7.802, 10.598, 4.85], [4.338, 4.611, 0.292], [7.734, 4.318, 7.323], [2.299, 5.763, 1.268], [9.166, 10.276, 7.952], [9.458, 9.365, 1.21], [3.176, 9.257, 9.187], [6.664, 0.054, 2.259], [1.762, 8.431, 0.488], [7.707, 8.096, 6.361], [0.945, 2.677, 3.61], [0.262, 0.307, 6.164], [10.629, 4.785, 4.961], [9.66, 0.803, 1.049], [2.683, 8.17, 2.722], [3.16, 3.826, 3.084], [1.807, 2.399, 5.915], [4.64, 1.912, 1.272], [2.855, 10.122, 6.459], [2.907, 10.73, 1.247], [8.617, 4.482, 10.301], [1.108, 3.344, 9.264], [1.766, 6.31, 4.224], [10.082, 3.776, 7.497], [8.086, 1.892, 6.943], [3.23, 7.415, 6.342], [10.063, 8.357, 9.638], [2.761, 6.445, 9.12], [4.514, 1.745, 3.779], [6.893, 2.93, 0.697], [0.168, 8.179, 2.874], [10.651, 0.146, 3.575], [6.29, 2.849, 5.003], [5.734, 7.021, 5.069], [7.427, 10.325, 10.4], [1.825, 4.703, 7.011], [4.682, 6.423, 2.773], [5.286, 7.11, 7.895], [9.645, 1.573, 9.523], [5.433, 4.678, 7.128], [2.365, 0.456, 4.031], [4.289, 1.758, 6.726]], "Zr": [[9.326, 10.47, 10.142], [10.029, 1.981, 2.771], [4.046, 0.186, 5.17], [2.805, 1.833, 2.323], [6.358, 1.974, 2.509], [9.518, 8.277, 7.494], [9.141, 0.331, 6.096], [9.159, 6.49, 10.23], [1.264, 7.82, 9.509], [8.986, 3.784, 5.693], [6.657, 8.998, 4.842], [3.709, 7.365, 4.276], [2.716, 0.005, 10.12], [6.909, 6.213, 6.888], [2.519, 2.49, 7.82], [2.33, 4.698, 10.351], [10.82, 7.1, 4.879], [5.108, 2.873, 10.493], [0.243, 10.211, 1.832], [6.731, 5.933, 3.397], [4.228, 8.786, 7.484], [6.749, 9.348, 1.065], [0.255, 2.105, 10.864], [8.538, 3.092, 8.815], [1.699, 4.24, 4.785], [6.072, 2.753, 6.96], [9.177, 7.508, 2.13], [3.711, 5.619, 7.376]]}}, "structure_relaxed_by_dft": {"cubic_cell_side_angstrom": 10.912, "positions_angstrom": {"Al": [[8.357, 3.885, 1.156], [1.294, 7.119, 1.856], [0.883, 1.232, 4.786], [3.317, 8.982, 1.401], [3.943, 5.03, 1.97], [0.258, 5.101, 7.773], [1.324, 10.379, 7.249], [4.697, 3.543, 4.286]], "O": [[10.126, 8.858, 5.669], [0.812, 8.858, 7.876], [7.561, 5.192, 5.049], [9.005, 6.899, 4.008], [2.268, 2.789, 0.434], [8.223, 2.902, 2.807], [1.692, 0.755, 8.426], [10.599, 6.554, 6.866], [3.97, 1.413, 9.465], [8.316, 6.662, 8.374], [9.768, 2.014, 4.917], [7.863, 7.559, 0.344], [7.077, 8.116, 2.864], [3.751, 4.75, 5.278], [5.493, 9.95, 6.473], [0.648, 10.719, 10.548], [0.284, 5.914, 9.388], [3.661, 3.934, 8.842], [10.15, 3.368, 1.113], [6.535, 2.612, 8.988], [0.925, 1.247, 1.691], [4.613, 9.316, 4.19], [4.863, 8.86, 0.684], [8.085, 5.496, 1.9], [5.618, 4.195, 2.882], [10.567, 6.585, 0.96], [7.766, 10.59, 4.802], [4.329, 4.596, 0.3], [7.718, 4.282, 7.285], [2.295, 5.723, 1.296], [9.149, 10.258, 7.931], [9.421, 9.35, 1.203], [3.127, 9.256, 9.198], [6.663, 0.047, 2.217], [1.73, 8.397, 0.542], [7.67, 8.087, 6.375], [0.953, 2.674, 3.584], [0.301, 0.298, 6.164], [10.578, 4.788, 4.903], [9.641, 0.794, 1.031], [2.667, 8.14, 2.754], [3.15, 3.817, 3.079], [1.78, 2.43, 5.907], [4.636, 1.88, 1.263], [2.879, 10.122, 6.499], [2.872, 10.684, 1.292], [8.602, 4.438, 10.271], [1.091, 3.39, 9.243], [1.735, 6.313, 4.221], [10.067, 3.776, 7.445], [8.086, 1.865, 6.904], [3.247, 7.442, 6.355], [10.024, 8.334, 9.629], [2.739, 6.439, 9.122], [4.518, 1.75, 3.777], [6.88, 2.918, 0.71], [0.147, 8.149, 2.89], [10.648, 0.132, 3.57], [6.301, 2.845, 4.979], [5.733, 6.995, 5.055], [7.395, 10.269, 10.321], [1.815, 4.731, 6.985], [4.682, 6.43, 2.758], [5.281, 7.094, 7.89], [9.649, 1.554, 9.493], [5.415, 4.653, 7.113], [2.358, 0.475, 4.045], [4.263, 1.791, 6.675]], "Zr": [[9.311, 10.433, 10.111], [10.019, 1.957, 2.751], [4.038, 0.187, 5.163], [2.803, 1.821, 2.326], [6.35, 1.958, 2.522], [9.473, 8.254, 7.493], [9.16, 0.27, 6.046], [9.135, 6.437, 10.216], [1.246, 7.844, 9.512], [8.947, 3.755, 5.643], [6.647, 8.978, 4.828], [3.7, 7.329, 4.295], [2.74, 0.047, 10.138], [6.893, 6.18, 6.869], [2.504, 2.509, 7.804], [2.334, 4.71, 10.341], [10.75, 7.103, 4.859], [5.103, 2.86, 10.463], [0.256, 10.17, 1.808], [6.723, 5.935, 3.373], [4.259, 8.802, 7.522], [6.723, 9.307, 1.031], [0.264, 2.094, 10.827], [8.549, 3.057, 8.763], [1.68, 4.252, 4.76], [6.076, 2.72, 6.944], [9.141, 7.501, 2.119], [3.709, 5.628, 7.375]]}}, "run_times": ["melt and quench on the learned potential PET-MAD-S 1.6 (with VASP's single points, to correct its pressure), 6 runs (96 to 104 atoms): 5,960 to 15,586 s each on 4 vCPUs (AMD EPYC).", "r²SCAN+rVV10 relaxation in VASP, 6 runs (96 to 104 atoms): 327 to 716 s each on 16 vCPUs (AMD EPYC).", "r²SCAN response to a field in VASP, 4 runs (96 to 104 atoms): 927 to 2,766 s each on 16 vCPUs (AMD EPYC, Intel Xeon).", "r²SCAN+rVV10 force constants in VASP, 4 runs (96 to 104 atoms): 488 to 833 s each on 16 vCPUs (AMD EPYC, Intel Xeon).", "r²SCAN+rVV10 elastic constants in VASP, 6 runs (96 to 104 atoms): 596 to 1,168 s each on 16 vCPUs (AMD EPYC, Intel Xeon).", "HSE06 levels in VASP, 4 runs (96 to 104 atoms): 236 to 284 s each on 16 vCPUs (AMD EPYC).", "r²SCAN optical spectrum in VASP, 4 runs (96 to 104 atoms): 578 to 1,097 s each on 16 vCPUs (AMD EPYC, Intel Xeon)."]}